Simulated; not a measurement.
{"formula": "TaNi2Se3", "space_group": "P2_1/m", "property": "magnetic ground state among collinear orders", "method": {"name": "r²SCAN+rVV10", "program": "dft", "known_error": "On metals of V to Ni other than oxides and halides in our tests, it told rightly whether a magnet has a net moment or is an antiferromagnet in 82 of 96, made strong magnets' net moments 14% too large on average, and gave moments to 13 of 22 that have no magnetic order. Its competing phases and elements may have used any of our builds. Put on one zero, their energies agreed within 0.13 meV per atom in nine of ten, but about one magnetic run in fifty ended in another state."}, "notes": ["The moments are spins alone, and a site's is that within a sphere whose radius is about 0.4 of its atom's shortest bond.", "A label such as Ni2 counts that element's sites, in the structure's order.", "The values with spin–orbit coupling rest on a further run, with no atom moved and the spins started along c. All the others leave it out.", "Plain r²SCAN's moments in the antiferromagnetic metals that we tested were about right where the measured ones are large, but 1 to 2 μB too high where those are about 2 μB or less. Plain r²SCAN also gives moments, small or large, to many metals that have no magnetic order."], "caution": "Some of these results are doubtful; see the notes after them.", "values": {"magnetic_order": "antiferromagnetic", "kind_of_order_is_decided_in_this_method": false, "net_moment_μB_per_formula_unit": 0.0, "site_moments_μB": {"Ni2": [0.23, -0.23]}, "with_spin_orbit": {"sizes_of_spin_moments_μB": {"Ni": {"from": 0.01, "to": 0.22}}}, "without_it_on_the_same_k_points": {"sizes_of_spin_moments_μB": {"Ni": {"from": 0.01, "to": 0.23}}}, "list_of_orders": [{"order": "the ground state's order (spins opposed in half of the Ni2–Ni2 pairs at 2.57 Å)", "energy_meV_per_magnetic_atom": -1.5}, {"order": "parallel spins (0.1 μB on Ni)", "energy_meV_per_magnetic_atom": 0}, {"order": "no moments", "energy_meV_per_magnetic_atom": 2.2}]}, "structure": {"cell": {"a": 6.997, "b": 3.528, "c": 9.658, "beta": 104.94}, "sites": [["Ni", "2e", 0.0571, 0.25, 0.4312], ["Ni", "2e", 0.5938, 0.25, 0.0893], ["Ta", "2e", 0.2194, 0.25, 0.7031], ["Se", "2e", 0.5767, 0.25, 0.8369], ["Se", "2e", 0.7154, 0.25, 0.4915], ["Se", "2e", 0.9486, 0.25, 0.1726]], "relaxed_in": "r²SCAN+rVV10", "starting_structure": "a calculated one, made by putting other elements into a structure from the Materials Project or the Crystallography Open Database and relaxing it with the learned potential PET-OMat"}, "ground_state": {"method": "r²SCAN+rVV10", "program": "dft", "energy_above_hull_meV_per_atom": 14}, "notes_on_the_results": {"notes": ["By their coarse meshes of k-points, the list's energies can be several meV off.", "The magnetic order is undecided, since the lowest states are too close to rank with confidence. The values are for one of them. Spins are opposed in half of the Ni2–Ni2 pairs at 2.58 Å and in all at 3.53 Å. The spins form (110) layers 1.0 to 2.2 Å apart, two up and two down. DFT often gives a metal weak moments that the real one lacks, so this one's may not be real.", "This is the lowest state found from ten collinear starts. The list's distances and energies, per magnetic atom, are from rougher runs with fewer k-points, on the structure relaxed from parallel spins. With the two compared states relaxed and with the full k-points, this state lies 2.4 meV per magnetic atom below parallel spins. The atoms that count as magnetic here are half of the Ni."]}}